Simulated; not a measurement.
{"formula": "CuAmF6", "space_group": "Fm-3m", "property": "magnetic ground state among collinear orders", "method": {"name": "r²SCAN", "program": "dft", "known_error": "On compounds of Ce, Yb and the actinides in our tests, it told rightly whether a magnet has a net moment or is an antiferromagnet in 29 of 41, and gave moments to 30 of 43 that have no magnetic order."}, "notes": ["The moments are spins alone, and a site's is that within a sphere whose radius is about 0.4 of its atom's shortest bond.", "The values with spin–orbit coupling rest on a further run, with no atom moved and the spins started along c. All the others leave it out.", "Nearly all the compounds of Am from which the hull is built are copies of like elements' compounds, so a missing competing phase is likelier than usual.", "A partly filled 5f shell has several states in r²SCAN, and a calculation can end in one that is up to 0.1 eV per atom above the lowest, with another gap and another ranking of the magnetic orders. In our tests against measurement, r²SCAN bound trivalent americium too weakly, by about 0.8 eV for each Am atom, and tetravalent by 0.4. So it can make americium divalent where it really isn't.", "The moments on americium are the spins alone, without the orbital moment. In trivalent americium, the usual kind, the orbital moment cancels the spin, so americium may really have no moment.", "r²SCAN puts the filled 5f levels of americium too high and the empty ones too low, so the real gap may be much wider than r²SCAN's, as it was by 1.5 to 2 eV in our tests of three dioxides."], "caution": "Some of these results are doubtful; see the notes after them.", "structure": {"cell": {"a": 8.276}, "sites": [["Cu", "4a", 0, 0, 0], ["Am", "4b", 0.5, 0.5, 0.5], ["F", "24e", 0.2385, 0, 0]], "relaxed_in": "r²SCAN", "starting_structure": "a guess, made by putting other elements into another crystal's structure, with its cell estimated from like compounds, by learned potentials and a fit to DFT's volumes"}, "values": {"magnetic_order": "ferrimagnetic", "kind_of_order_is_decided_in_this_method": true, "net_moment_μB_per_formula_unit": 4.0, "magnetisation_T": 0.33, "site_moments_μB": {"Cu": -0.89, "Am": 4.62, "F": -0.06}, "with_spin_orbit": {"sizes_of_spin_moments_μB": {"Cu": 0.87, "Am": 4.41}, "net_spin_moment_μB_per_formula_unit": 3.84}, "without_it_on_the_same_k_points": {"sizes_of_spin_moments_μB": {"Cu": 0.89, "Am": 4.62}, "net_spin_moment_μB_per_formula_unit": 4.0}}, "ground_state": {"method": "r²SCAN", "program": "dft", "energy_above_hull_meV_per_atom": 17}, "notes_on_the_results": {"notes": ["By their coarse meshes of k-points, the list's energies can be several meV off.", "Another structure of this formula, one built by analogy with a form of CuPuF₆, in space group R-3, lies 6 meV per atom below the crystal.", "Spins are opposed in all of the Am–Cu pairs at 4.14 Å and in none of the Am–Am pairs at 5.85 Å. The pairs that F bridges at over 140° are Am–F–Cu at 4.14 Å (180°), all opposed.", "This is the lowest state found from nine collinear starts. The list's distances and energies, per Cu or Am atom, are from rougher runs with fewer k-points, on the structure to which parallel spins first relaxed. The lowest of them had no final run. Some spins of a parallel start turned over by themselves, so there is no relaxed parallel state to compare with. The list leaves out further states, from +11.0 up.", "The state that parallel spins led to gains 110 meV per Cu or Am atom by a distortion that changes the crystal's symmetry, to which an opposed order led. Much of that gain may come from another filling of the f orbitals, and not from the atoms' moves.", "A distortion to a lower symmetry strains the crystal by up to 0.9% and shifts atoms by up to 0.08 Å, which is averaged out in the structure that is given. Before that averaging, Cu has 6 F (2 at 1.87 and 4 at 2.02 Å); Am has 6 F (4 at 2.13 and 2 at 2.23 Å)."]}}